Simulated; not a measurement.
{"formula": "Y2RuGa", "space_group": "P4/mmm", "property": "relaxed structure and formation energy", "method": {"name": "r²SCAN", "program": "dft", "known_error": "On alloys and other crystals with few anions or none in our tests, it missed measured formation enthalpies by 0.05 eV per atom and volumes by 1.5% on average. Its competing phases and elements may have used any of our builds. Put on one zero, their energies agreed within 0.13 meV per atom in nine of ten, but about one magnetic run in fifty ended in another state."}, "notes": ["A learned potential took the relaxation's first steps, and DFT finished it. No distortion of lower symmetry was looked for, except any that an order of spins or orbitals brings, so the crystal may be unstable against one.", "The hull is built from a list of measured and predicted phases of these elements, in the same method. Most of those were relaxed by a learned potential and then loosely by DFT, which in a few left the potential's cell as it was.", "In our tests the cohesive energies of 22 transition metals missed by 0.4 eV per atom on average, and a compound carries its elements' errors in proportion.", "The states at the Fermi level are averaged over about 0.1 eV.", "The formation energy is relative to hcp Y (ferromagnetic in r²SCAN, unlike the real metal; the moments lower that metal by about 40 meV per Y atom), hcp Ru and α-Ga."], "caution": "Some of these results are doubtful; see the notes after them.", "structure": {"cell": {"a": 3.489, "c": 6.99}, "sites": [["Y", "2g", 0, 0, 0.2334], ["Ru", "1c", 0.5, 0.5, 0], ["Ga", "1d", 0.5, 0.5, 0.5]], "relaxed_in": "r²SCAN", "before_relaxation": {"source": "a calculated one, made by putting other elements into a structure from the Materials Project or the Crystallography Open Database and relaxing it with the learned potential PET-OMat", "space_group": "P4/mmm", "cell": {"a": 3.503, "c": 7.017}, "sites": [["Y", "2g", 0, 0, 0.2329], ["Ru", "1c", 0.5, 0.5, 0], ["Ga", "1d", 0.5, 0.5, 0.5]]}}, "values": {"formation_energy_eV_per_atom": -0.529, "energy_above_hull_meV_per_atom": 41, "cohesive_energy_eV_per_atom": 4.87, "band_gap_eV": 0.0, "states_at_fermi_level_per_eV_per_atom": 0.47, "unenhanced_sommerfeld_coefficient_mJ_per_K2_per_mol_of_atoms": 1.1, "density_g_per_cm3": 6.8, "volume_Å3_per_atom": 21.28, "magnetic_order": "none", "dimensions_of_bonding": 3, "is_polar": false, "nearest_neighbours_Å": {"Y–Ru": 2.96, "Y–Ga": 3.09}, "neighbours": {"Y": "4 Ru at 2.96 Å, 4 Ga at 3.09 Å and 5 Y (1 at 3.26 and 4 at 3.49 Å)", "Ru": "8 Y at 2.96 Å, 4 Ru at 3.49 Å and 2 Ga at 3.50 Å", "Ga": "8 Y at 3.09 Å, 4 Ga at 3.49 Å and 2 Ru at 3.50 Å"}, "lowest_mixture_of_other_formulas": [{"formula": "Y5Ru3Ga2", "space_group": "I2_13", "share_of_atoms": 0.833, "formation_energy_eV_per_atom": -0.531, "structure_is_by_analogy": true}, {"formula": "YGa", "space_group": "Cmcm", "share_of_atoms": 0.167, "formation_energy_eV_per_atom": -0.764, "structure_is_from": "the Materials Project"}], "energy_above_that_mixture_meV_per_atom": 41}, "notes_on_the_results": {"notes": ["Learned potentials relaxed some other structures of this formula and put them higher, and DFT didn't calculate them, so one may still be lower. The nearest is in space group Fm-3m, and is estimated to lie about 40 meV per atom higher.", "The relaxed crystal is itself among the listed phases, one built by analogy with a form of Ho₂RuGa.", "No lower state came from starting with parallel or opposed spins."]}, "run_times": {"relaxation_and_ground_state": ["r²SCAN single point, 11 runs: from 5 s (4 atoms, 400 k-points, light settings) to 18 s (8 atoms, 192 k-points, spin-polarised, light settings) on 4 vCPUs (AMD EPYC), summing to 1.7 min.", "r²SCAN relaxation (4 atoms, 432 k-points, 5 steps): 11 s on 4 vCPUs (AMD EPYC).", "r²SCAN relaxation (4 atoms, 2,560 k-points, 4 steps): 12 s on 16 vCPUs (AMD EPYC).", "r²SCAN single point with band energies (4 atoms, 512 k-points, bands at 242 k-points): 13 s on 4 vCPUs (AMD EPYC).", "Together these used 12 vCPU-minutes."]}}